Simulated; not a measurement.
{"formula": "VZn13", "space_group": "C2/m", "property": "orbital make-up of the electronic states", "method": {"name": "r²SCAN, with Löwdin's projections of the states", "program": "our DFT code", "known_error": "In our tests on 61 crystals, our DFT code and VASP agreed within 0.05 eV on a centre and 1 point on a share nine times in ten, but another choice of orbitals often changes a share by 10 to 60% of itself, and typically moves a centre by 0.1 eV, or by 0.3 for an early metal's d and 0.7 for a metal's p."}, "notes": ["Our DFT code projects the states on free atoms' orbitals, made orthogonal by Löwdin's method, and our own script averages over energy, so counts and shares are approximate.", "A shell's centre is the mean energy of the middle 80% of its filled states, over all its element's atoms, and its marks are the means around their 10% and 90% points. Its count includes its share of the bonds, so a formally empty shell has one too.", "In our tests against measurement (in arXiv:1505.05245 and arXiv:2007.11150), r²SCAN put the d states of Zn and Cd 1.6 to 3.2 eV too high.", "Energies are from the Fermi level, and states are counted down to −17 eV. A shell may have gaps between its marks, so its centre is a mean and needn't be a level. Weight in a distant band can pull a mark far out, and the centre too.", "Densities of states are of both spins, and are converged to about 5%, except beside narrow peaks and in dips. Those at the Fermi level are averaged over about 0.1 eV, so beside a steep edge they take in its tail."], "caution": "Some of these results are doubtful; see the notes after them.", "values": {"filled_shells": {"V 3d": {"electrons_per_atom": 4.6, "centre_eV": -1.33, "lower_mark_eV": -4.6, "upper_mark_eV": -0.3}, "Zn 3d": {"electrons_per_atom": 10.0, "centre_eV": -7.65, "lower_mark_eV": -8.3, "upper_mark_eV": -7.1}}, "states_at_the_fermi_level_per_eV_per_atom": 0.26, "mean_states_per_eV_per_atom_in_ranges_from_the_fermi_level": {"−1.5 to 0 eV": 0.4, "−0.3 to 0 eV": 0.26, "0 to 0.3 eV": 0.24, "0 to 1.5 eV": 0.29}, "shares_at_the_fermi_level_percent": {"V 3d": 34, "Zn 3d": 2, "the rest": 64}, "states_at_the_fermi_level_per_eV_per_atom_of_its_element": {"V 3d": 1.25, "Zn 3d": 0.007}}, "structure": {"cell": {"a": 10.489, "b": 7.715, "c": 5.197, "beta": 100.79}, "sites": [["V", "2a", 0, 0, 0], ["Zn", "2c", 0, 0, 0.5], ["Zn", "4i", 0.232, 0, 0.8818], ["Zn", "4i", 0.3809, 0, 0.5417], ["Zn", "8j", 0.0754, 0.287, 0.8072], ["Zn", "8j", 0.1739, 0.1872, 0.3026]], "relaxed_in": "r²SCAN", "starting_structure": "a calculated one from the Open Quantum Materials Database"}, "ground_state": {"method": "r²SCAN", "program": "our DFT code", "energy_above_hull_meV_per_atom": 23, "magnetic_order": "antiferromagnetic"}, "notes_on_the_results": {"notes": ["Within 1.5 eV of the Fermi level the density of states, per eV and atom and averaged over about 0.1 eV, is highest (0.48) at −0.85 eV. Within 1.5 eV of the Fermi level it is lowest (0.22) at +0.20 eV.", "The rest of the states lies in shells that aren't named, such as most elements' outer s, or in no orbital, as between the atoms. At the Fermi level it is so large that the named shells are a poor description. Most metals' empty p shells aren't projected on, so their neighbours' counts and shares take in part of that weight.", "The remaining notes are on the crystal's structure and ground state.", "Only some starts reach its moments, and DFT often gives such a metal moments that the real one lacks, so this one's may not be real."]}, "run_times": {"this_property": ["Our DFT code, r²SCAN single point with density of states (28 atoms, 144 k-points, 847-point k-mesh for the density of states, spin-polarised): 9.2 min on 16 vCPUs (AMD EPYC)."]}}